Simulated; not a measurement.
{"material": "amorphous SiO₂/largely crystalline HfO₂ with an oxide layer of 50% Ba and 50% Th", "family": "dipole layers between amorphous silica and largely crystalline hafnia", "design": {"dopant": "Ba", "codopant": "Th", "share": 50}, "added_cations_1e14_per_cm2": {"Ba": 3.63, "Th": 3.63}, "method": "Learned potentials made this structure. NEP89 quenched the two films, and PET-MAD relaxed them, and then, with every mass set to 25 u, melted the middle of the stack at 5000 K, held it at 3200 K for 4.5 ps, cooled it to 1400 K in 9 ps and then to 100 K, and relaxed it. r²SCAN at 500 eV (PAW, Γ point, dipole correction) then relaxed it for up to 12 steps, towards 0.12 eV/Å. Atoms tagged 0 stayed where the potentials put them, and those tagged 2 moved as one body. The undoped stacks' and crystalline oxides' values were calculated beforehand in the DFT code, with the same PAW files. A threshold shift is the vacuum step of a blank, which is the same stack with a layer of HfO₂, less this stack's.", "check_against_measurements": "This method missed its check: for six elements, differences between mean shifts were 0.32 V off, where 0.25 was allowed and predicting no change gives 0.44. That supports a large change's direction, and not its size. The other quantities are unchecked. No measured shift was compared for Ba. No measured shift was compared for Th.", "limits": "There is no silicon channel, gate metal or fixed charge, and the layer was put at the interface by hand. The potentials have no explicit long-range electrostatics. PET-MAD's energies favour large dipoles more than r²SCAN's do, so it probably exaggerates differences between layers. The slab's free faces can set its gap. The melt's height is fixed by an assumed volume for each oxide, which the added thickness mostly repeats.", "note": "This is one small glass. Its step scatters from glass to glass by 0.6 to 1.2 V, depending on the layer, so only the mean of many is a prediction. A state's shares are as the DFT code divides it among the atoms, and another division would give other shares.", "zero_of_the_shifts": "The blank only adds HfO₂ to HfO₂, which should shift nothing, yet its vacuum step lies 0.26 ± 0.05 V from that of the stack with no layer, for an unknown cause. So the zero of these shifts is unsure by about that much, and those from the blank were mostly more negative than the measured ones.", "threshold_shift_of_all_cells_V": {"mean": -1.018, "standard_error": 0.074, "cells": 128, "mean_from_the_stack_with_no_layer": -0.753}, "r2SCAN": {"vacuum_step_hafnia_less_silica_eV": 0.604, "slab_gap_eV": 3.41, "highest_filled_state_shares": {"O": 0.94, "Si": 0.0, "Hf": 0.04, "Ba": 0.0, "Th": 0.01}, "lowest_empty_state_shares": {"O": 0.24, "Si": 0.03, "Hf": 0.0, "Ba": 0.0, "Th": 0.72}, "threshold_shift_V": -1.942, "largest_force_left_eV_per_angstrom": 0.911, "dopants": {"Ba": {"effective_coordination_number": 6.25, "oxygen_bond_angstrom": 2.776, "share_of_its_oxygens_on_Si": 0.58, "share_of_its_oxygens_on_Hf": 0.58}, "Th": {"effective_coordination_number": 5.16, "oxygen_bond_angstrom": 2.306, "share_of_its_oxygens_on_Si": 0.58, "share_of_its_oxygens_on_Hf": 0.42}}, "Si_O_Si_bridges": 38, "oxygens_on_one_Si": 20, "O_O_bonds": 0}, "structure_from_the_learned_potentials": {"cell_angstrom": [10.5, 10.5, 30.0], "elements": "O Si O O O O Si O O O Si O O O Si O O Si O Si O Si O O O Si O Si Si O Si Si O O O O Si O O O O O Si O O O O O Si Si Si Si O O O O O O O O Si O O Si Si Si O O Si O Si O Hf O O O Hf Hf Hf O O O Hf Hf O O O Hf Hf O O Hf O O O O Hf O O Hf Hf Hf O O O O O O Hf O Hf O O O O O Hf O Hf Hf O Hf O Hf O O O O O O Hf O Hf O O O O O Hf Hf O O O O O O O Ba O O O Th Th Ba O O O Th Ba O O Th O Ba", "tags": "10101111011001011011101010001011110111000010000100101010010000010110110022222221112212211212111112211222112221112121212121212121221122121211121111111111111111111111", "positions_angstrom": [[7.934, 0.668, 11.256], [9.276, 6.598, 8.878], [3.854, 9.826, 11.81], [2.996, 5.014, 5.16], [8.127, 8.558, 11.364], [4.528, 7.679, 10.415], [8.881, 2.7, 13.867], [4.479, 8.124, 13.796], [1.563, 6.036, 6.892], [8.9, 6.294, 10.41], [2.925, 7.605, 14.182], [9.256, 2.443, 7.445], [2.486, 1.594, 8.885], [10.449, 10.298, 15.21], [8.118, 1.306, 7.334], [2.088, 8.745, 15.048], [10.094, 2.597, 14.909], [5.619, 5.34, 8.432], [6.31, 9.749, 12.832], [4.424, 9.265, 10.342], [7.414, 6.103, 14.956], [3.418, 9.474, 7.415], [2.493, 2.433, 13.602], [8.483, 7.932, 8.359], [4.258, 0.101, 14.402], [4.455, 5.193, 5.863], [5.246, 6.572, 5.501], [1.819, 4.564, 6.228], [7.115, 9.787, 11.432], [4.248, 5.209, 7.521], [2.959, 2.971, 12.152], [1.174, 2.306, 9.638], [7.579, 1.948, 14.347], [10.284, 1.461, 10.034], [0.328, 7.123, 8.824], [5.4, 4.914, 9.971], [0.588, 9.04, 15.926], [3.012, 4.563, 12.012], [0.644, 3.569, 8.732], [4.739, 2.2, 7.578], [10.146, 8.079, 6.45], [4.772, 8.794, 6.839], [8.507, 7.026, 11.821], [6.522, 4.073, 7.912], [7.016, 1.912, 6.3], [3.622, 9.763, 9.017], [6.17, 6.789, 7.959], [8.092, 3.126, 10.649], [5.922, 2.996, 6.821], [5.887, 7.631, 6.586], [9.03, 1.874, 11.023], [8.675, 8.676, 6.934], [1.767, 2.507, 11.116], [8.685, 10.321, 6.982], [4.42, 2.394, 11.606], [0.257, 4.085, 6.125], [2.465, 3.141, 6.749], [7.085, 6.282, 12.279], [2.119, 8.528, 7.268], [7.323, 1.287, 8.749], [10.026, 3.853, 7.578], [3.101, 0.407, 6.682], [5.366, 3.873, 5.561], [4.743, 9.666, 13.241], [0.922, 7.451, 7.33], [7.127, 5.276, 13.62], [9.644, 2.096, 12.503], [9.201, 5.213, 7.979], [2.27, 5.432, 16.035], [8.504, 4.314, 13.594], [3.167, 1.871, 7.43], [7.318, 8.254, 6.096], [9.768, 2.432, 23.31], [8.413, 9.436, 24.77], [3.162, 5.932, 24.78], [8.413, 5.932, 24.772], [9.781, 5.931, 23.303], [7.111, 4.18, 24.409], [9.78, 9.434, 23.301], [1.299, 7.456, 19.862], [4.381, 2.413, 21.211], [6.708, 7.757, 18.987], [1.866, 7.682, 24.41], [7.118, 7.683, 24.401], [7.06, 2.549, 20.559], [8.354, 0.696, 22.82], [5.963, 2.434, 24.838], [1.455, 2.725, 15.748], [7.996, 7.541, 20.601], [3.104, 4.175, 22.829], [10.254, 7.694, 15.784], [1.858, 0.684, 24.417], [0.56, 2.639, 17.486], [4.432, 9.43, 21.148], [9.471, 5.952, 21.142], [0.904, 5.007, 15.194], [5.774, 9.42, 19.255], [0.71, 2.432, 24.84], [5.633, 4.18, 23.025], [5.659, 2.326, 19.093], [3.187, 4.091, 20.576], [4.528, 5.933, 23.308], [0.385, 4.18, 23.027], [5.973, 5.938, 24.83], [2.427, 7.179, 12.754], [9.819, 0.675, 19.2], [3.117, 7.685, 22.826], [5.632, 0.686, 23.025], [4.516, 2.434, 23.317], [4.276, 0.74, 18.976], [3.257, 0.697, 20.759], [4.459, 3.959, 19.09], [5.974, 9.431, 24.831], [9.624, 9.491, 21.184], [5.643, 7.684, 23.014], [3.294, 6.39, 15.18], [7.111, 0.685, 24.409], [9.581, 2.388, 21.208], [4.528, 9.434, 23.309], [0.258, 9.272, 19.507], [3.154, 2.435, 24.798], [3.098, 7.836, 20.563], [8.355, 4.174, 22.821], [0.27, 2.61, 19.456], [0.721, 5.936, 24.834], [6.367, 2.84, 17.368], [3.162, 9.436, 24.782], [1.959, 2.13, 20.398], [0.384, 0.687, 23.026], [3.103, 0.696, 22.831], [8.199, 4.232, 20.79], [3.837, 5.984, 21.058], [1.86, 4.18, 24.416], [8.405, 2.434, 24.789], [1.909, 9.752, 20.532], [0.395, 7.683, 23.017], [1.377, 4.43, 19.766], [8.368, 7.685, 22.816], [8.261, 0.655, 20.664], [9.559, 6.019, 15.059], [9.32, 7.896, 19.075], [0.72, 9.43, 24.833], [1.884, 6.167, 17.38], [3.913, 8.421, 18.81], [9.478, 6.919, 13.067], [5.68, 4.605, 13.456], [3.003, 3.998, 16.155], [8.438, 1.11, 16.769], [1.074, 9.324, 17.463], [7.017, 0.585, 19.017], [5.622, 9.753, 17.158], [0.028, 5.926, 18.629], [6.08, 2.464, 10.13], [6.396, 5.661, 17.582], [9.102, 5.534, 16.893], [7.114, 9.42, 20.899], [7.014, 5.717, 20.383], [3.568, 9.885, 16.887], [1.167, 0.214, 13.044], [9.252, 3.967, 19.128], [2.663, 1.23, 16.213], [4.452, 6.105, 11.979], [5.936, 9.95, 10.287], [5.062, 2.515, 15.027]]}, "structure_after_r2SCAN": {"cell_angstrom": [10.5, 10.5, 30.0], "elements": "O Si O O O O Si O O O Si O O O Si O O Si O Si O Si O O O Si O Si Si O Si Si O O O O Si O O O O O Si O O O O O Si Si Si Si O O O O O O O O Si O O Si Si Si O O Si O Si O Hf O O O Hf Hf Hf O O O Hf Hf O O O Hf Hf O O Hf O O O O Hf O O Hf Hf Hf O O O O O O Hf O Hf O O O O O Hf O Hf Hf O Hf O Hf O O O O O O Hf O Hf O O O O O Hf Hf O O O O O O O Ba O O O Th Th Ba O O O Th Ba O O Th O Ba", "tags": "10101111011001011011101010001011110111000010000100101010010000010110110022222221112212211212111112211222112221112121212121212121221122121211121111111111111111111111", "positions_angstrom": [[8.066, 0.681, 11.15], [9.276, 6.598, 8.878], [4.136, 9.925, 11.748], [2.996, 5.014, 5.16], [8.375, 8.6, 11.13], [4.608, 7.659, 10.383], [9.076, 2.771, 13.758], [4.709, 8.135, 13.655], [1.563, 6.036, 6.892], [8.92, 6.231, 10.382], [3.094, 7.746, 13.965], [9.256, 2.443, 7.445], [2.486, 1.594, 8.885], [11.155, 10.674, 15.073], [8.118, 1.306, 7.334], [2.527, 8.822, 15.038], [10.191, 2.731, 14.883], [5.619, 5.34, 8.432], [6.595, 9.656, 12.677], [4.559, 9.247, 10.282], [7.648, 6.028, 14.857], [3.418, 9.474, 7.415], [2.548, 2.123, 13.462], [8.483, 7.932, 8.359], [4.738, 0.127, 14.37], [4.455, 5.193, 5.863], [5.246, 6.572, 5.501], [1.819, 4.564, 6.228], [7.299, 9.769, 11.238], [4.248, 5.209, 7.521], [3.016, 2.922, 12.141], [1.215, 2.335, 9.627], [7.74, 2.024, 14.17], [10.406, 1.375, 9.986], [0.328, 7.123, 8.824], [5.45, 4.933, 9.977], [1.044, 9.274, 15.784], [3.137, 4.53, 12.242], [0.644, 3.569, 8.732], [4.739, 2.2, 7.578], [10.146, 8.079, 6.45], [4.772, 8.794, 6.839], [8.615, 7.091, 11.74], [6.522, 4.073, 7.912], [7.016, 1.912, 6.3], [3.622, 9.763, 9.017], [6.17, 6.789, 7.959], [8.299, 3.134, 10.577], [5.922, 2.996, 6.821], [5.887, 7.631, 6.586], [9.188, 1.867, 10.996], [8.675, 8.676, 6.934], [1.8, 2.674, 11.056], [8.685, 10.321, 6.982], [4.442, 2.386, 11.47], [0.257, 4.085, 6.125], [2.465, 3.141, 6.749], [7.189, 6.423, 12.252], [2.119, 8.528, 7.268], [7.323, 1.287, 8.749], [10.026, 3.853, 7.578], [3.101, 0.407, 6.682], [5.366, 3.873, 5.561], [5.053, 9.686, 13.163], [0.922, 7.451, 7.33], [7.355, 5.272, 13.482], [9.844, 2.033, 12.447], [9.201, 5.213, 7.979], [2.39, 5.41, 15.55], [8.7, 4.338, 13.296], [3.167, 1.871, 7.43], [7.318, 8.254, 6.096], [10.384, 2.59, 23.16], [9.029, 9.594, 24.62], [3.778, 6.09, 24.63], [9.028, 6.09, 24.622], [10.396, 6.089, 23.153], [7.727, 4.338, 24.259], [10.396, 9.591, 23.151], [1.907, 7.596, 19.644], [4.969, 2.568, 21.038], [7.305, 7.915, 18.883], [2.482, 7.84, 24.26], [7.733, 7.841, 24.251], [7.656, 2.734, 20.427], [8.97, 0.854, 22.67], [6.579, 2.592, 24.688], [1.677, 2.465, 15.522], [8.586, 7.699, 20.494], [3.72, 4.333, 22.679], [10.524, 8.076, 15.444], [2.474, 0.842, 24.267], [0.912, 2.586, 17.31], [5.009, 9.586, 20.998], [10.079, 6.108, 20.989], [0.948, 5.128, 14.868], [6.351, 9.56, 19.158], [1.326, 2.59, 24.689], [6.249, 4.338, 22.875], [6.208, 2.458, 19.019], [3.742, 4.234, 20.409], [5.144, 6.091, 23.157], [1.0, 4.338, 22.877], [6.588, 6.096, 24.68], [2.472, 7.739, 12.497], [10.344, 0.798, 19.071], [3.733, 7.842, 22.676], [6.248, 0.844, 22.875], [5.132, 2.592, 23.166], [4.851, 0.862, 18.858], [3.81, 0.854, 20.618], [5.006, 4.115, 18.927], [6.59, 9.589, 24.681], [10.214, 9.639, 21.054], [6.259, 7.842, 22.863], [3.373, 6.224, 14.483], [7.727, 0.843, 24.258], [10.182, 2.558, 21.044], [5.144, 9.592, 23.159], [0.803, 9.438, 19.375], [3.77, 2.593, 24.648], [3.672, 7.981, 20.427], [8.971, 4.331, 22.671], [0.816, 2.751, 19.278], [1.337, 6.094, 24.684], [6.869, 2.955, 17.26], [3.778, 9.593, 24.631], [2.533, 2.29, 20.205], [1.0, 0.845, 22.876], [3.719, 0.854, 22.68], [8.811, 4.401, 20.658], [4.393, 6.127, 20.884], [2.475, 4.338, 24.266], [9.02, 2.592, 24.639], [2.495, 9.903, 20.328], [1.011, 7.841, 22.867], [1.975, 4.557, 19.492], [8.984, 7.843, 22.666], [8.84, 0.814, 20.542], [9.784, 6.292, 14.983], [9.899, 8.036, 18.972], [1.336, 9.588, 24.682], [2.282, 6.292, 16.868], [4.525, 8.491, 18.681], [9.619, 7.069, 12.948], [5.913, 4.59, 13.26], [3.071, 3.957, 15.705], [8.744, 1.16, 16.636], [1.491, 9.453, 17.336], [7.546, 0.75, 18.94], [6.203, 9.9, 17.044], [0.61, 6.105, 18.472], [6.221, 2.57, 10.202], [6.82, 5.822, 17.608], [9.467, 5.959, 16.85], [7.704, 9.572, 20.787], [7.587, 5.872, 20.313], [4.118, 9.982, 16.81], [1.32, -0.168, 12.583], [9.849, 4.167, 18.959], [3.172, 1.299, 16.245], [4.553, 6.104, 12.015], [6.102, 9.832, 10.118], [5.356, 2.612, 15.088]]}, "run_times": ["melt and quench of 2 cells with the learned potential PET-MAD, 64 runs (164 atoms): 2,105 to 6,146 s each on 4 vCPUs (AMD EPYC, Intel Xeon).", "r²SCAN relaxation, 128 runs (164 atoms): 163 to 2,644 s each on 16 vCPUs (AMD EPYC, Intel Xeon).", "HSE06 single point, 4 runs (164 atoms): 470 to 730 s each on 16 vCPUs (AMD EPYC, Intel Xeon)."]}